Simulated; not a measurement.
{"formula": "Ce(SH)2Cl", "space_group": "P2_1/m", "property": "orbital make-up of the electronic states", "method": {"name": "r²SCAN, with Löwdin's projections of the states", "program": "our DFT code", "known_error": "In our tests on 61 crystals, our DFT code and VASP agreed within 0.05 eV on a centre and 1 point on a share nine times in ten, but another choice of orbitals often changes a share by 10 to 60% of itself, and typically moves a centre by 0.1 eV, or by 0.3 for an early metal's d and 0.7 for a metal's p."}, "notes": ["Our DFT code projects the states on free atoms' orbitals, made orthogonal by Löwdin's method, and our own script averages over energy, so counts and shares are approximate.", "A shell's centre is the mean energy of the middle 80% of its filled states, over all its element's atoms, and its marks are the means around their 10% and 90% points. Its count includes its share of the bonds, so a formally empty shell has one too.", "Energies are from the valence-band top, and states are counted down to −12 eV, or −17 for Ce 5d, S 3p and Cl 3p. A shell may have gaps between its marks, so its centre is a mean and needn't be a level. Weight in a distant band can pull a mark far out, and the centre too.", "The shares of the highest filled and the lowest empty state are means over any states that are degenerate with them. Those within 0.3 eV can differ, since a flatter band nearby can outweigh that state.", "The rest of the states lies in shells that aren't named, such as most elements' outer s, or in no orbital, as between the atoms. Most metals' empty p shells aren't projected on, so their neighbours' counts and shares take in part of that weight.", "The d shell of Ce is wide enough to take in part of the neighbours' states, so its weight in the filled states can be too high.", "These states are calculated without spin–orbit coupling, which would split Ce 4f.", "The remaining notes are on the crystal's structure and ground state.", "r²SCAN leaves the 4f electron of trivalent Ce at the Fermi level, which can make an insulator a metal. A partly filled 4f shell has several states in r²SCAN, and a calculation can end in one that is up to 0.1 eV per atom above the lowest.", "r²SCAN can choose the wrong magnetic order, or give one to a crystal that really has none."], "caution": "The crystal's structure or ground state is in some doubt; see the notes after the results.", "values": {"filled_shells": {"Ce 5d": {"electrons_per_atom": 1.6, "centre_eV": null, "lower_mark_eV": null, "upper_mark_eV": -2.1}, "Ce 4f": {"electrons_per_atom": 1.2, "centre_eV": -0.2, "lower_mark_eV": -2.4, "upper_mark_eV": 0.0}, "H 1s": {"electrons_per_atom": 0.5, "centre_eV": -5.8, "lower_mark_eV": -6.5, "upper_mark_eV": -3.9}, "S 3p": {"electrons_per_atom": 4.6, "centre_eV": -3.33, "lower_mark_eV": -6.2, "upper_mark_eV": -1.7}, "Cl 3p": {"electrons_per_atom": 5.4, "centre_eV": -3.98, "lower_mark_eV": -4.7, "upper_mark_eV": -2.7}}, "shares_within_0.3_eV_of_the_valence_band_top_percent": {"Ce 4f": 98, "S 3p": 1}, "shares_within_0.3_eV_of_the_conduction_band_bottom_percent": {"Ce 4f": 97, "Ce 5d": 1, "S 3p": 1, "the rest": 1}, "shares_of_the_highest_filled_state_percent": {"Ce 4f": 98, "S 3p": 1, "Cl 3p": 1}, "shares_of_the_lowest_empty_state_percent": {"Ce 4f": 97, "Ce 5d": 1, "the rest": 1}}, "structure": {"cell": {"a": 7.761, "b": 4.376, "c": 7.754, "beta": 118.73}, "sites": [["Ce", "2e", 0.1638, 0.25, 0.3365], ["H", "2e", 0.2655, 0.25, 0.8996], ["H", "2e", 0.6048, 0.25, 0.8646], ["S", "2e", 0.1022, 0.25, 0.918], ["S", "2e", 0.5843, 0.25, 0.6827], ["Cl", "2e", 0.8077, 0.25, 0.3913]], "relaxed_in": "r²SCAN", "starting_structure": "a calculated one, made by putting other elements into a structure from the Materials Project or the Crystallography Open Database and relaxing it with the learned potential PET-OMat"}, "ground_state": {"method": "r²SCAN", "program": "our DFT code", "energy_above_hull_meV_per_atom": 0, "magnetic_order": "antiferromagnetic", "kind_of_order_is_decided_in_this_method": false}, "notes_on_the_results": {"notes": ["Part of Ce 5d lies far down, among the s bands, which pull its lower mark down to −12.8 eV, and can pull its centre too, which comes out at −4.48 eV, so neither is given as a value.", "The remaining notes are on the crystal's structure and ground state.", "The magnetic order is undecided, since the states that were compared may fill their orbitals differently.", "In its magnetic order, a distortion shifts atoms by up to 0.01 Å, which is averaged out in the structure that is given.", "Beside the open 4f shell of trivalent Ce, the gap in r²SCAN usually opens at the 4f levels, and one of this size was typically a third of HSE06's in our tests."]}, "run_times": {"this_property": ["Our DFT code, r²SCAN single point with density of states (24 atoms, 48 k-points, 448-point k-mesh for the density of states, spin-polarised): 13 min on 16 vCPUs (Intel Xeon)."]}}